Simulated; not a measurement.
{"formula": "(NH4)2AlB5O10·4H2O", "space_group": "C222_1", "property": "relaxed structure and formation energy", "method": {"name": "r²SCAN", "program": "dft", "known_error": "On oxides and halides in our tests, it missed measured formation enthalpies by 0.07 eV per atom and volumes by 1% on average. Its competing phases and elements may have used any of our builds. Put on one zero, their energies agreed within 0.13 meV per atom in nine of ten, but about one magnetic run in fifty ended in another state."}, "notes": ["The hull is built from a list of measured and predicted phases of these elements, in the same method. Most of those were relaxed by a learned potential and then loosely by DFT, which in a few left the potential's cell as it was.", "The formation energy leaves out zero-point energy, which matters with so much hydrogen, and in our tests those of compounds rich in N–H bonds lay 0.06 to 0.19 eV per atom below their measured enthalpies.", "A label such as H1 counts that element's sites, in the structure's order.", "The gap in r²SCAN is typically 20 to 30% too narrow, by our tests."], "structure": {"cell": {"a": 8.756, "b": 10.743, "c": 14.362}, "sites": [["N", "8c", 0.1194, 0.2426, 0.1491], ["H", "8c", 0.0387, 0.3101, 0.1647], ["H", "8c", 0.0216, 0.4322, 0.5157], ["H", "8c", 0.0645, 0.0162, 0.7131], ["H", "8c", 0.098, 0.1649, 0.1895], ["H", "8c", 0.1047, 0.2167, 0.0809], ["H", "8c", 0.1387, 0.4743, 0.2829], ["H", "8c", 0.1487, 0.4339, 0.3849], ["H", "8c", 0.2281, 0.2749, 0.1613], ["Al", "4a", 0.8721, 0, 0], ["B", "4b", 0, 0.7054, 0.25], ["B", "8c", 0.0138, 0.2145, 0.9135], ["B", "8c", 0.1729, 0.3906, 0.869], ["O", "4a", 0.4091, 0, 0], ["O", "4b", 0, 0.0384, 0.25], ["O", "8c", -0.0154, 0.1317, 0.9811], ["O", "8c", 0.0509, 0.2143, 0.6729], ["O", "8c", 0.1126, 0.312, 0.9377], ["O", "8c", 0.1277, 0.3758, 0.7789], ["O", "8c", 0.1393, 0.4, 0.3223], ["O", "8c", 0.2305, 0.0194, 0.3959]], "relaxed_in": "r²SCAN", "before_relaxation": {"source": "a calculated one from the Open Quantum Materials Database", "space_group": "C222_1", "cell": {"a": 8.574, "b": 10.275, "c": 14.068}, "sites": [["N", "8c", 0.1207, 0.2382, 0.1517], ["H", "8c", 0.0306, 0.3049, 0.1644], ["H", "8c", 0.031, 0.4323, 0.5221], ["H", "8c", 0.0631, 0.0275, 0.7084], ["H", "8c", 0.1022, 0.1572, 0.1955], ["H", "8c", 0.1064, 0.2049, 0.0821], ["H", "8c", 0.1574, 0.4605, 0.2881], ["H", "8c", 0.1641, 0.421, 0.3941], ["H", "8c", 0.2303, 0.2772, 0.1628], ["Al", "4a", 0.8906, 0, 0], ["B", "4b", 0, 0.6914, 0.25], ["B", "8c", 0.0281, 0.224, 0.9155], ["B", "8c", 0.1846, 0.4075, 0.8663], ["O", "4a", 0.3952, 0, 0], ["O", "4b", 0, 0.029, 0.25], ["O", "8c", 0.0092, 0.1362, 0.9854], ["O", "8c", 0.0465, 0.2245, 0.6702], ["O", "8c", 0.125, 0.3291, 0.9392], ["O", "8c", 0.1325, 0.394, 0.7753], ["O", "8c", 0.1596, 0.3823, 0.3296], ["O", "8c", 0.2097, 0.0024, 0.3914]]}}, "values": {"formation_energy_eV_per_atom": -1.574, "energy_above_hull_meV_per_atom": 11, "cohesive_energy_eV_per_atom": 4.77, "band_gap_eV": 5.77, "gap_is_direct": true, "least_direct_gap_eV": 5.77, "density_g_per_cm3": 1.72, "volume_Å3_per_atom": 8.89, "magnetic_order": "none", "dimensions_of_bonding": 3, "is_polar": false, "nearest_neighbours_Å": {"H–O": 0.97, "N–H": 1.03, "B–O": 1.34, "Al–O": 1.75}, "neighbours": {"N": "4 H (3 at 1.03 and 1 at 1.04 Å)", "H1, H4, H5 and H8": "1 N at 1.03 to 1.04 Å, facing 1 O at 1.83 to 2.00 Å (N–H···O 151 to 165°)", "H2, H6 and H7": "1 O at 0.97 to 0.98 Å, facing 1 O at 1.84 to 1.87 Å (O–H···O 159 to 173°)", "H3": "1 O at 0.97 Å, facing 1 O at 2.17 Å (O–H···O 133°)", "Al": "4 O (2 at 1.75 and 2 at 1.76 Å) [AlO₄ tetrahedron, angles 105 to 118°]", "B1": "4 O (2 at 1.47 and 2 at 1.48 Å)", "B2 and B3": "3 O at 1.34 to 1.40 Å", "O1, O2 and O7": "2 H at 0.97 to 0.98 Å (103 to 106° apart)", "O3 and O8": "1 B at 1.34 Å and 1 Al at 1.75 to 1.76 Å (B–O–Al 131 to 139°)", "O4, O5 and O6": "2 B at 1.36 to 1.48 Å (121 to 124° apart)"}, "lowest_mixture_of_other_formulas": [{"formula": "(NH4)2B4O5(OH)4·2H2O", "space_group": "P2_1", "share_of_atoms": 0.496, "formation_energy_eV_per_atom": -1.372}, {"formula": "NH4B3O5", "space_group": "C2/c", "share_of_atoms": 0.293, "formation_energy_eV_per_atom": -1.757, "structure_is_from": "the Materials Project"}, {"formula": "Al(OH)3", "space_group": "P2_12_12_1", "share_of_atoms": 0.184, "formation_energy_eV_per_atom": -1.881, "structure_is_from": "the Materials Project"}, {"formula": "H3BO3", "space_group": "P3_2", "share_of_atoms": 0.026, "formation_energy_eV_per_atom": -1.61, "structure_is_from": "the Materials Project"}], "energy_above_that_mixture_meV_per_atom": 11}, "measured": ["Measured: volume 9.12 Å³/atom (293 K, diffraction)."], "notes_on_the_results": {"notes": ["DFT reaches this structure both by itself and after a learned potential has taken the relaxation's first steps. No distortion of lower symmetry was looked for, except any that an order of spins or orbitals brings, so the crystal may be unstable against one.", "Through its 4 O, Al shares corners with 4 B. Through its 4 O, B1 shares corners with 4 B (B–O–B 124°). Through their 3 O, B2 and B3 each share corners with 1 Al and 2 B (B–O–B 121 to 124°). That count leaves out N.", "The formation energy is relative to N₂ molecules, H₂ molecules, fcc Al, α-rhombohedral B and O₂ molecules.", "The Al(OH)₃ in the mixture lies 4 meV per atom below a measured form, which is in space group P2_1/c (COD 1200016).", "Another structure of this formula, one from the Materials Project in space group C222_1 too, lies 4 meV per atom above the crystal, which counts as a tie, and has nearly the same volume.", "No moments survive from a start with parallel spins.", "The band gap is direct, at Γ."]}, "run_times": {"relaxation_and_ground_state": ["The learned potential PET-MAD, first guess at the structure, which DFT may not use (76 atoms): 32 s on 4 vCPUs (AMD EPYC).", "r²SCAN single point, 2 runs (76 atoms, 16 k-points, spin-polarised): 22 to 27 s each on 16 vCPUs (Intel Xeon).", "r²SCAN relaxation, 3 runs (76 atoms): from 33 s (16 k-points, 8 steps) to 78 s (72 k-points, 2 steps) on 16 vCPUs (Intel Xeon), summing to 2.5 min.", "r²SCAN single point with band energies, 2 runs (76 atoms, 16 k-points): 16 s (bands at 5 k-points) and 64 s (bands at 44 k-points) on 16 vCPUs (Intel Xeon).", "Together these used 76 vCPU-minutes."]}}